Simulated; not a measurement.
{"formula": "Pu2ZnSi3", "space_group": "Fmmm", "property": "electric field gradients and quadrupole couplings", "method": {"name": "r²SCAN", "program": "dft", "known_error": "In our tests on 74 crystals, none a known magnet or with a U, 83 quadrupole couplings lay typically 10% from the measured ones, but small ones can be far off, and in four salts with nearly degenerate d orbitals Fe's Mössbauer splittings were mostly 1.6 to 3 times too large."}, "notes": ["The gradients are for atoms at rest. Vzz is the tensor's principal value of largest size. A coupling is the size of eQVzz/h, for the isotope's tabulated quadrupole moment Q (Stone, IAEA, INDC(NDS)-0833, 2021). A site's number counts its element's sites in the structure's order.", "Spin–orbit coupling is left out, which can move the gradients at and beside Pu. In our tests it moved some heavy elements' by next to nothing, and Bi's in Bi₂Se₃ by over half.", "The remaining notes are on the crystal's structure and ground state.", "A partly filled 5f shell has several states in r²SCAN, and a calculation can end in one that is up to 0.1 eV per atom above the lowest, with another gap and another ranking of the magnetic orders. In our tests, r²SCAN's volumes for metals with moments on plutonium ran from 6% too small to 10% too large.", "The ground state's moments on plutonium are the spins alone, without the orbital moments that spin–orbit coupling brings. The real moments on plutonium, and their order, may be quite different, and in many such metals they vanish.", "DFT can miss strong correlation in the 5f bands of plutonium, so the real states at the Fermi level may be quite different.", "r²SCAN can give a metal moments that are too large, or that the real one lacks, and can choose the wrong order."], "caution": "Some of these results are doubtful; see the notes after them.", "structure": {"cell": {"a": 8.244, "b": 8.117, "c": 14.048}, "sites": [["Pu", "8f", 0.25, 0.25, 0.25], ["Pu", "8g", 0.2439, 0, 0], ["Zn", "8i", 0, 0, 0.3339], ["Si", "8i", 0, 0, 0.1663], ["Si", "16m", 0, 0.2506, 0.0831]], "relaxed_in": "r²SCAN", "starting_structure": "a calculated one from the Alexandria database"}, "values": {"sites": {"Pu1": {"Vzz_1e21_V_per_m2": null}, "Pu2": {"Vzz_1e21_V_per_m2": null}, "Zn": {"Vzz_1e21_V_per_m2": 0.99, "asymmetry": 0.7, "Vzz_axis": "along a", "isotope": "67Zn", "quadrupole_coupling_size_MHz": 2.91, "highest_NQR_line_MHz": 0.81}, "Si1": {"Vzz_1e21_V_per_m2": 1.73, "asymmetry": 0.9}, "Si2": {"Vzz_1e21_V_per_m2": 1.94, "asymmetry": 0.84}}}, "ground_state": {"method": "r²SCAN", "program": "dft", "energy_above_hull_meV_per_atom": 0, "magnetic_order": "antiferromagnetic"}, "notes_on_the_results": {"notes": ["In 10²¹ V/m², Vzz comes out as +13.6 (asymmetry 0.41) at Pu1 and −6.97 (asymmetry 0.44) at Pu2. That isn't given as a value, since the f shell may be partly filled, and this calculation can't be relied on for which of its orbitals are filled.", "At Si1 and Si2, a coarser mesh of k-points may change the gradient by up to a quarter, or by 0.04 × 10²¹ V/m² where it is small.", "The gradients are those of the magnetic state, whose order, uneven filling of the orbitals or slight distortion can give a site a gradient or an asymmetry that the structure's symmetry forbids. Where it makes a site's atoms differ, the largest is given. Vzz runs from +1.82 to +1.94 at Si2. An NQR line leaves out the hyperfine field of that order, which would split it.", "Where the asymmetry is near 1, Vzz's sign and axis say little."]}, "run_times": {"this_property": ["r²SCAN single point with electric field gradients, with its SCF unconverged (24 atoms, 440 k-points, spin-polarised): 26 min on 16 vCPUs (Intel Xeon).", "r²SCAN single point with electric field gradients (24 atoms, 440 k-points, spin-polarised): 22 min on 16 vCPUs (AMD EPYC).", "r²SCAN single point with electric field gradients (24 atoms, 216 k-points, spin-polarised): 20 min on 32 vCPUs (Intel Xeon).", "Together these used 24 vCPU-hours."]}}